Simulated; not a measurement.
{"formula": "SrLaAuZn", "space_group": "P4mm", "property": "orbital make-up of the electronic states", "method": {"name": "r²SCAN, with Löwdin's projections of the states", "program": "our DFT code", "known_error": "In our tests on 61 crystals, our DFT code and VASP agreed within 0.05 eV on a centre and 1 point on a share nine times in ten, but another choice of orbitals often changes a share by 10 to 60% of itself, and typically moves a centre by 0.1 eV, or by 0.3 for an early metal's d and 0.7 for a metal's p."}, "notes": ["Our DFT code projects the states on free atoms' orbitals, made orthogonal by Löwdin's method, and our own script averages over energy, so counts and shares are approximate.", "A shell's centre is the mean energy of the middle 80% of its filled states, over all its element's atoms, and its marks are the means around their 10% and 90% points. Its count includes its share of the bonds, so a formally empty shell has one too.", "In our tests against measurement (in arXiv:1505.05245 and arXiv:2007.11150), r²SCAN put the d states of Zn and Cd 1.6 to 3.2 eV too high.", "Energies are from the Fermi level, and states are counted down to −12 eV, or −17 for La 5d and Zn 3d. A shell may have gaps between its marks, so its centre is a mean and needn't be a level. Weight in a distant band can pull a mark far out, and the centre too.", "Densities of states are of both spins, and are converged to about 5%, except beside narrow peaks and in dips. Those at the Fermi level are averaged over about 0.1 eV, so beside a steep edge they take in its tail.", "The rest of the states lies in shells that aren't named, such as most elements' outer s, or in no orbital, as between the atoms. Most metals' empty p shells aren't projected on, so their neighbours' counts and shares take in part of that weight.", "The empty d shell of Sr is projected on for the shares, and not for the counts.", "The d shells of Sr and La are wide enough to take in part of the neighbours' states, so their weight in the filled states and at the Fermi level can be too high.", "The f shell of La is empty in the free atom, so its count is mixed in from other states, and its weight in the filled states and at the Fermi level depends much on the projection.", "These states are calculated without spin–orbit coupling, which would split Au 5d."], "values": {"filled_shells": {"La 5d": {"electrons_per_atom": 2.7, "centre_eV": -1.99, "lower_mark_eV": -5.0, "upper_mark_eV": -0.3}, "La 4f": {"electrons_per_atom": 0.2, "centre_eV": -1.6, "lower_mark_eV": -4.8, "upper_mark_eV": -0.1}, "Au 5d": {"electrons_per_atom": 9.7, "centre_eV": -4.72, "lower_mark_eV": -5.1, "upper_mark_eV": -4.1}, "Zn 3d": {"electrons_per_atom": 10.0, "centre_eV": -7.24, "lower_mark_eV": -7.3, "upper_mark_eV": -7.2}}, "states_at_the_fermi_level_per_eV_per_atom": 0.63, "mean_states_per_eV_per_atom_in_ranges_from_the_fermi_level": {"−1.5 to 0 eV": 0.62, "−0.3 to 0 eV": 0.72, "0 to 0.3 eV": 0.66, "0 to 1.5 eV": 0.79}, "shares_at_the_fermi_level_percent": {"La 5d": 35, "Sr 4d": 28, "La 4f": 5, "Au 5d": 2, "the rest": 30}, "states_at_the_fermi_level_per_eV_per_atom_of_its_element": {"Sr 4d": 0.69, "La 5d": 0.88, "La 4f": 0.12, "Au 5d": 0.06, "Zn 3d": 0.009}}, "structure": {"cell": {"a": 3.823, "c": 7.595}, "sites": [["Sr", "1a", 0, 0, 0], ["La", "1a", 0, 0, 0.4937], ["Au", "1b", 0.5, 0.5, 0.2742], ["Zn", "1b", 0.5, 0.5, 0.7231]], "relaxed_in": "r²SCAN", "starting_structure": "a calculated one from the Alexandria database"}, "ground_state": {"method": "r²SCAN", "program": "our DFT code", "energy_above_hull_meV_per_atom": 57, "magnetic_order": "none"}, "notes_on_the_results": {"notes": ["Within 1.5 eV of the Fermi level the density of states, per eV and atom and averaged over about 0.1 eV, is highest (1.40) at the upper end of that range. Within 1.5 eV of the Fermi level it is lowest (0.22) at the lower end of that range."]}, "run_times": {"this_property": ["Our DFT code, r²SCAN single point with density of states, 2 runs (4 atoms, 405 k-points, 2,601-point k-mesh for the density of states): 39 to 41 s each on 4 vCPUs (AMD EPYC).", "Of these, the runs added for the analysis of the shells (methods run: r²SCAN) used 2.6 vCPU-minutes.", "Of these, the runs added for the analysis of the Fermi level (methods run: r²SCAN) used 2.7 vCPU-minutes.", "A calculation may also rest on runs that weren't added for it."]}}